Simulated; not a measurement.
{"formula": "LiSrP", "space_group": "P6_3/mmc", "property": "effective masses", "method": {"name": "r²SCAN without spin–orbit coupling or phonons, as the bare bands' conductivity masses, averaged over each edge's carriers at 300 K", "program": "The DFT code and BoltzTraP2 26.3.1", "known_error": "In our tests against HSE06 with spin–orbit coupling, r²SCAN's mean masses were 8% off for the electrons of 12 semiconductors and 13% off for the holes of nine, which were mostly too light."}, "notes": ["A carrier's mass is the harmonic mean over directions.", "The distance to the next band is the least at one k-point, among the states within 0.1 eV of the edge.", "Spin–orbit coupling splits a degenerate valence top, and can make the holes' density-of-states mass lighter.", "The remaining notes are on the crystal's structure and ground state.", "The gap in r²SCAN is typically 20 to 30% too narrow, by our tests."], "structure": {"cell": {"a": 4.373, "c": 8.047}, "sites": [["Li", "2c", "1/3", "2/3", 0.25], ["Sr", "2a", 0, 0, 0], ["P", "2d", "1/3", "2/3", 0.75]], "relaxed_in": "r²SCAN", "starting_structure": "a calculated one from the Materials Project"}, "values": {"electron_mass_mₑ": 0.49, "electron_masses_by_direction_mₑ": {"in the ab plane": 0.38, "along c": 1.1}, "electron_density_of_states_mass_mₑ": 1.4, "effective_density_of_conduction_states_at_300_K_per_cm3": 4.2e+19, "conduction_bottom_at": "M", "distance_to_the_next_conduction_band_eV": 0.3, "hole_mass_mₑ": 0.57, "hole_masses_by_direction_mₑ": {"in the ab plane": 0.55, "along c": 0.61}, "hole_density_of_states_mass_mₑ": 0.96, "effective_density_of_valence_states_at_300_K_per_cm3": 2.3e+19, "valence_top_at": "Γ", "distance_to_the_next_valence_band_eV": 0.0}, "ground_state": {"method": "r²SCAN", "program": "dft", "energy_above_hull_meV_per_atom": 0, "magnetic_order": "none"}, "notes_on_the_results": {"notes": ["Two bands meet at the valence top."]}, "run_times": {"this_property": ["r²SCAN single point with band energies, 4 runs (6 atoms, 81 k-points): from 5 s (bands at 42 k-points) to 12 s (bands at 168 k-points) on 4 vCPUs (AMD EPYC), summing to 33 s.", "r²SCAN single point with band energies, 2 runs (6 atoms, 81 k-points, bands at 320 k-points): 5 to 8 s each on 16 vCPUs (AMD EPYC).", "BoltzTraP2, band interpolation and Boltzmann transport (6 atoms, 5 bands, 569 irreducible k-points): 30 s on 4 vCPUs (Intel Xeon).", "Together these used 7.7 vCPU-minutes."]}}